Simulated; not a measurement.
{"formula": "Cs2NaRhBr6", "space_group": "P-3m1", "property": "electric field gradients and quadrupole couplings", "method": {"name": "r²SCAN+rVV10", "program": "dft", "known_error": "In our tests on 74 crystals, 83 quadrupole couplings of various elements lay typically 10% from the measured ones, and within 25% four times in five, though small ones can be far off."}, "notes": ["The gradients are for atoms at rest. Vzz is the tensor's principal value of largest size. A coupling is the size of eQVzz/h, for the isotope's tabulated quadrupole moment Q (Stone, IAEA, INDC(NDS)-0833, 2021).", "The remaining notes are on the crystal's structure and ground state.", "In our tests on compounds of Rh, Ir, Pd, Pt or Au with oxygen or a halogen, the gap in r²SCAN+rVV10 was typically 30 to 50% narrower than HSE06's, which may itself be too wide."], "values": {"sites": {"Cs": {"Vzz_1e21_V_per_m2": 4.76, "asymmetry": 0.0, "isotope": "133Cs", "quadrupole_coupling_size_MHz": 0.395, "highest_NQR_line_MHz": 0.085}, "Na": {"Vzz_1e21_V_per_m2": -0.31, "asymmetry": 0.0, "isotope": "23Na", "quadrupole_coupling_size_MHz": 0.786, "highest_NQR_line_MHz": 0.393}, "Rh": {"Vzz_1e21_V_per_m2": -0.055, "asymmetry": 0.0}, "Br": {"Vzz_1e21_V_per_m2": 38.9, "asymmetry": 0.08, "Vzz_axis": "towards a neighbouring Rh", "isotope": "79Br", "quadrupole_coupling_size_MHz": 290, "highest_NQR_line_MHz": 145}}}, "structure": {"cell": {"a": 7.46, "c": 6.652}, "sites": [["Cs", "2d", "1/3", "2/3", 0.2593], ["Na", "1a", 0, 0, 0], ["Rh", "1b", 0, 0, 0.5], ["Br", "6i", 0.1613, 0.8387, 0.7124]], "relaxed_in": "r²SCAN+rVV10", "starting_structure": "a calculated one, made by putting other elements into a structure from the Materials Project or the Crystallography Open Database and relaxing it with the learned potential PET-OMat"}, "ground_state": {"method": "r²SCAN+rVV10", "program": "dft", "energy_above_hull_meV_per_atom": 5, "magnetic_order": "none"}, "notes_on_the_results": {"notes": ["Among the atoms of Br, Vzz lies along 3 different directions.", "By Löwdin's projections, Br's p orbital along the axis of Vzz holds 1.58 electrons, and the two across it 1.89 each on average. These counts move charge from anions to cations, so they compare only between sites with like neighbours, and to about 0.03 electron. In our tests such counts followed large changes of a gradient, but not always those of about 10%."]}, "run_times": {"this_property": ["r²SCAN+rVV10 single point with electric field gradients (10 atoms, 150 k-points): 19 s on 4 vCPUs (Intel Xeon).", "r²SCAN+rVV10 single point (10 atoms, 150 k-points): 22 s on 4 vCPUs (Intel Xeon).", "Together these used 2.7 vCPU-minutes."]}}